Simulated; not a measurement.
{"formula": "ScZrZnIn", "space_group": "Pmmm", "property": "Bader charges", "method": {"name": "r²SCAN, with Bader's analysis of the density", "program": "our DFT code", "known_error": "In our tests on over 100 crystals, our DFT code's and VASP's mean charges of an element differed by 0.01 e in the median, and by about 0.3 e at most, in perchlorates, where our DFT code's match a calculation with all the electrons."}, "notes": ["A Bader charge is not an oxidation state: in a salt it's usually smaller, and in an alloy it also counts how the atoms share the space.", "Our own script averages the atoms' charges, and gives any maximum of the density on a bond between two like atoms of a non-metal or metalloid to those atoms.", "Electrons between the atoms, as in an electride, count as an atom's unless the density has a maximum there.", "The remaining notes are on the crystal's structure and ground state.", "r²SCAN can give a metal moments that are too large, or that the real one lacks, and can choose the wrong order."], "caution": "The crystal's structure or ground state is in some doubt; see the notes after the results.", "values": {"mean_charges_e": {"Sc": 1.33, "Zr": 0.86, "Zn": -0.98, "In": -1.21}, "mean_basin_volumes_Å3": {"Sc": 12.6, "Zr": 19.0, "Zn": 22.1, "In": 27.6}}, "structure": {"cell": {"a": 4.19, "b": 4.405, "c": 4.411}, "sites": [["Sc", "1a", 0, 0, 0], ["Zr", "1g", 0, 0.5, 0.5], ["Zn", "1f", 0.5, 0.5, 0], ["In", "1d", 0.5, 0, 0.5]], "relaxed_in": "r²SCAN", "starting_structure": "a calculated one from the Alexandria database"}, "ground_state": {"method": "r²SCAN", "program": "our DFT code", "energy_above_hull_meV_per_atom": 48, "magnetic_order": "antiferromagnetic", "kind_of_order_is_decided_in_this_method": false}, "notes_on_the_results": {"notes": ["The remaining notes are on the crystal's structure and ground state.", "The magnetic order is undecided, since the lowest states are too close to rank with confidence."]}, "run_times": {"this_property": ["Our DFT code, r²SCAN single point with Bader charges (8 atoms, 1,320 k-points, spin-polarised): 41 s on 16 vCPUs (AMD EPYC)."]}}